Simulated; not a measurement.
{"formula": "Ag4Hg3Sn2Se9", "space_group": "P1", "property": "large polarons", "method": {"name": "r²SCAN+rVV10, by Fröhlich's model and Feynman's solution of it, from the band masses, the Born charges and the vibrations at Γ, with the response to a field in r²SCAN", "program": "dft", "known_error": "In our tests on six simple semiconductors and halides, the electrons' coupling lay within 20% of the value that follows from measurements in five (listed by Devreese, arXiv:cond-mat/0004497) and was half of it in CuCl (whose measured phonon we took from memory), and holes, edges of d or f bands and compounds of Pb, Bi or Po weren't tested."}, "notes": ["Spin–orbit coupling is left out. Where an edge is made of the levels of Hg or Sn or Se, other than s levels, it can change that carrier's mass severalfold, and the other values change with the mass.", "Masses are in electron masses, at the polar phonons' energy from each band edge, and α is the Fröhlich coupling. The model leaves out short-range forces, which can trap a carrier whatever its α.", "The remaining notes are on the crystal's structure and ground state.", "r²SCAN+rVV10 puts Cu's and Ag's filled d levels too high, so such a compound's gap is typically 0.6 to 1.1 eV too narrow, and can close."], "caution": "Some of these results are doubtful; see the notes after them.", "values": {"electron_frohlich_coupling": null, "electron_polaron_binding_meV": null, "electron_polaron_mass_m_e": null, "hole_frohlich_coupling": null, "hole_polaron_binding_meV": null, "hole_polaron_mass_m_e": null, "mean_longitudinal_polar_phonon_meV": null}, "structure": {"cell": {"a": 7.378, "b": 7.234, "c": 10.409, "alpha": 93.43, "beta": 89.21, "gamma": 119.06}, "sites": [["Ag", "1a", 0, 0, 0], ["Ag", "1a", 0.0659, 0.6698, 0.2767], ["Ag", "1a", 0.0318, 0.348, 0.6717], ["Ag", "1a", 0.3008, 0.6136, -0.1065], ["Hg", "1a", 0.3139, 0.4265, 0.3386], ["Hg", "1a", 0.8131, 0.8084, 0.5416], ["Hg", "1a", 0.6887, 0.0466, 0.2542], ["Sn", "1a", 0.3714, 1.0151, 0.6146], ["Sn", "1a", 0.6569, 0.3387, -0.0367], ["Se", "1a", -0.0422, 0.3379, 0.4113], ["Se", "1a", 0.0542, 0.0065, 0.729], ["Se", "1a", 0.4078, 0.6944, 0.658], ["Se", "1a", 0.3436, 1.0438, 0.3731], ["Se", "1a", 0.3401, 0.3562, 0.0456], ["Se", "1a", 0.6812, 0.366, 0.7123], ["Se", "1a", 0.6359, -0.0166, 0.0061], ["Se", "1a", 0.6955, 0.6849, 0.3146], ["Se", "1a", 1.0104, 0.649, 0.0267]], "relaxed_in": "r²SCAN+rVV10", "starting_structure": "a calculated one from the Materials Project"}, "ground_state": {"method": "r²SCAN+rVV10", "program": "dft", "energy_above_hull_meV_per_atom": 28, "magnetic_order": "none"}, "notes_on_the_results": {"notes": ["A polar vibration is so soft that the coupling depends on small errors in the forces. The lowest polar one lies at 17 cm⁻¹, and its kinetic energy is 58% Hg, 20% Ag and 19% Se. Adding (2.5 meV)² to the square of each vibration's energy changes the coupling by more than our limit of 8%.", "ε∞ is 9.30 and ε₀ is 15.7, and 1/ε∞ − 1/ε₀, as a mean over directions, is 0.0439. The longitudinal polar modes that screen most lie between 3 and 30 meV. One mean stands for them only roughly. Of all this, only ε∞ counts as a value.", "Electrons, at Γ: the conductivity mass is 0.14, and α uses ⟨√m⟩² = 0.14. Summed over the polar modes, α is 0.63, and with a mean phonon of 11 meV the length √(ħ/2mω) is 50.6 Å. The polaron is bound by 6.9 meV, and its mass is 0.15. None of these numbers for the electrons counts as a value, since they rest on that soft vibration.", "Holes, at Γ: the conductivity mass is 0.63, and α uses ⟨√m⟩² = 1.0. Summed over the polar modes, α is 1.65, and with a mean phonon of 11 meV the length √(ħ/2mω) is 18.8 Å. The polaron is bound by 18.2 meV, and its mass is 1.4. With the band's anisotropy, the coupling is taken to add to the polaron's mass as α = 3.48 would in a round band. By direction and band, the masses run from about 0.16 to 6.8 or more, so one mass stands for them only roughly. None of these numbers for the holes counts as a value, since they rest on that soft vibration.", "The lowest vibration at Γ, at 17 cm⁻¹, is too near zero to tell whether the crystal would distort.", "With so narrow a calculated gap, ε∞ and a light band's mass can be far off, and the polarons' values with them.", "The remaining notes are on the crystal's structure and ground state.", "The crystal's relaxation moved far from the starting structure."]}, "run_times": {"this_property": ["r²SCAN+rVV10 finite-difference Γ-point phonons with their ground state (18 atoms, 90 k-points): 47 min on 16 vCPUs (AMD EPYC).", "r²SCAN+rVV10 finite-difference Γ-point phonons with their ground state (18 atoms, 320 k-points): 4.2 min on one H100 GPU.", "r²SCAN DFPT permittivity and Born charges with their ground state (18 atoms, 90 k-points, further k-points of its own for the field's response): 12 min on 16 vCPUs (AMD EPYC).", "r²SCAN+rVV10 single point with band energies (18 atoms, 60 k-points, bands at 189 k-points): 70 s on 16 vCPUs (Intel Xeon 6975P-C).", "Together these used 16 vCPU-hours and 4.2 min of an H100."]}}